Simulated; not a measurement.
{"formula": "Zn2GeSiP4", "space_group": "I-4", "property": "doping limits", "method": {"name": "r²SCAN supercells of the charged native defects, at one k-point, corrected for their size, and set against HSE06's band edges", "program": "VASP 6.6.1, with our DFT code for the band edges and the permittivity, and pydefect 0.10.1 for the correction", "known_error": "Where two crystals' limits differed by 0.75 eV or more, the one with the lower value had reached the higher measured carrier density in 26 of 26 p-type pairs, mostly against three oxides, and 36 of 47 n-type ones, and in wide gaps the limits can be too hopeful by 0.7 eV or more."}, "notes": ["The limits are from vacancies of Zn, Ge, Si and P; the vacancy of a whole SiP₄ ion; interstitial Zn, Ge, Si and P; the antisites P on Zn, P on Si, P on Ge, Zn on P, Si on Zn, Ge on Zn, Zn on Si, Zn on Ge, Si on P, Ge on P and Ge on Si. Net charges are in brackets, with any spin. With its electrons paired, each is taken at its usual charges, or, if it has none, at growing charges of both signs, up to one that is too great for it, and beyond 4 only as far as its ions' full charges lead. Unpaired electrons are tried where one of those states has a level for them. A listed state needn't be the defect's stable one anywhere in the gap, and at a high charge may include carriers that the host traps beside it. No molecular ion was calculated as an interstitial. The supercell has 48 atoms, and its images lie 10.1 Å apart. There, at one mean-value k-point, away from Γ, VASP relaxed 91 defect structures with PBEsol, and then, with r²SCAN, each defect's best at each charge that it held. A relaxation stops, often at its first step in the second functional, once it is predicted to gain under 4 meV more in the first or 8 meV in the second, and that gain is counted. One that runs out of steps may have up to 50 meV left. The size correction (after Kumagai and Oba) uses a static permittivity of 11.7 to 11.9 by axis.", "A limit is the Fermi level at which the first of these native defects costs nothing, and says nothing of whether a dopant dissolves or is shallow.", "The remaining notes are on the crystal's structure and ground state.", "The gap in r²SCAN is typically 20 to 30% too narrow, by our tests."], "values": {"host_band_gap_eV": 1.89, "p_type_limit_above_valence_band_eV": -0.04, "n_type_limit_below_conduction_band_eV": 0.08, "growth_for_these_limits": "the best for each doping"}, "structure": {"cell": {"a": 5.413, "c": 10.595}, "sites": [["Zn", "2a", 0, 0, 0], ["Zn", "2c", 0, 0.5, 0.25], ["Ge", "2b", 0, 0, 0.5], ["Si", "2d", 0, 0.5, 0.75], ["P", "8g", 0.2395, 0.2563, 0.6277]], "relaxed_in": "r²SCAN", "starting_structure": "a calculated one from the Open Quantum Materials Database"}, "ground_state": {"method": "r²SCAN", "program": "our DFT code", "energy_above_hull_meV_per_atom": 0, "magnetic_order": "none"}, "notes_on_the_results": {"notes": ["Aligned by the mean electrostatic potential, HSE06's valence-band top lies 0.30 eV below r²SCAN's, and its conduction-band bottom 0.17 eV above r²SCAN's, whose gap is 1.41 eV with the supercell's settings. The chemical potentials are bounded by the crystal's competing phases, calculated in our DFT code with r²SCAN at 0 K. Any lower form of its own formula is ignored.", "p-type limit: −0.04 eV, counted from the valence-band top into the gap, and so inside the band. Only with the Fermi level there would Ge on Zn (2+) cost nothing. By HSE06's edges that is too near the edge to tell whether p-type doping is hindered. This is in the growth that favours p-type doping most, with chemical potentials, counted from the elements at 0 K, of −0.19 eV for Zn, −0.17 eV for Ge, −0.62 eV for Si and −0.40 eV for P, in equilibrium with solid ZnGeP₂ from the Materials Project, solid ZnSiP₂ from the Materials Project, solid ZnP₂ from the Materials Project and solid Zn₃P₂ from the Materials Project.", "In that growth, with the Fermi level at the valence-band top, the formation energies, in the order in which the donors would pin it, are 0.08 eV for Ge on Zn (2+), 0.22 eV for Si on Zn (2+), 0.13 eV for P on Si (+), 0.19 eV for P on Ge (+), 0.82 eV for interstitial Zn (2+), 1.67 eV for P on Zn (3+), 2.16 eV for the P vacancy (3+), 2.49 eV for Zn on P (3+), 1.81 eV for Zn on P (2+, spin 1/2), 1.84 eV for P on Zn (2+, spin 1/2), 1.88 eV for the P vacancy (2+, spin 1/2), 3.99 eV for interstitial Si (4+), 6.24 eV for the SiP₄ vacancy (6+), 4.25 eV for interstitial Ge (4+), 7.54 eV for the SiP₄ vacancy (7+, spin 1/2), 5.54 eV for the SiP₄ vacancy (5+, spin 1/2), 3.35 eV for interstitial Si (3+, spin 1/2), 8.96 eV for the SiP₄ vacancy (8+), 3.38 eV for interstitial Ge (3+, spin 1/2), 3.56 eV for interstitial P (3+), 1.27 eV for Ge on Zn (+, spin 1/2), 2.77 eV for interstitial Ge (2+), 1.43 eV for Zn on P (+), 1.46 eV for Si on Zn (+, spin 1/2), 3.00 eV for interstitial Si (2+), 3.13 eV for interstitial P (2+, spin 1/2), 1.67 eV for the P vacancy (+), 1.94 eV for interstitial Zn (+, spin 1/2), 2.36 eV for P on Zn (+), 3.28 eV for interstitial P (+), 3.91 eV for interstitial Ge (+, spin 1/2) and 4.05 eV for interstitial Si (+, spin 1/2). Where a defect costs more at a greater charge, by these energies it never takes that charge with the Fermi level in the gap. Ge on Zn (2+) has 4 P at 2.36 Å, where Zn had 4 P at 2.36 Å.", "n-type limit: 0.08 eV, counted from the conduction-band bottom into the gap. With the Fermi level there, the Zn vacancy (2−) and Zn on Ge (2−) cost nothing. By HSE06's edges that is too near the edge to tell whether n-type doping is hindered. This is in the growth that favours n-type doping most, with chemical potentials, counted from the elements at 0 K, of −1.08 eV for Zn, 0.00 eV for Ge, −0.46 eV for Si and −0.04 eV for P, in equilibrium with elemental Ge, solid ZnGeP₂ from the Materials Project and solid ZnSiP₂ from the Materials Project.", "In that growth, with the Fermi level at the conduction-band bottom, the formation energies, in the order in which the acceptors would pin it, are −0.17 eV for the Zn vacancy (2−), −0.17 eV for Zn on Ge (2−), −0.05 eV for Zn on Si (2−), 2.03 eV for the Ge vacancy (4−), 2.11 eV for the Si vacancy (4−), 0.60 eV for Ge on P (−), 1.95 eV for the Ge vacancy (3−, spin 1/2), 1.97 eV for the Si vacancy (3−, spin 1/2), 2.54 eV for the P vacancy (3−), 1.11 eV for Si on P (−), 2.27 eV for the P vacancy (2−, spin 1/2), 1.19 eV for Zn on Ge (−, spin 1/2), 1.24 eV for Zn on Si (−, spin 1/2), 4.13 eV for Zn on P (3−), 4.81 eV for interstitial P (3−), 3.26 eV for Zn on P (2−, spin 1/2), 2.07 eV for the P vacancy (−), 2.86 eV for interstitial P (−) and 3.10 eV for Zn on P (−). Where a defect costs more at a greater charge, by these energies it never takes that charge with the Fermi level in the gap. Around the Zn vacancy (2−), its 4 nearest P (at first 2.36 Å away) move about 0.15 Å inwards.", "Zn on P (5+) and Zn on P (4+) are left out, since each doesn't hold that charge here, and takes electrons from the valence band or from distant atoms. Interstitial P (2−), Ge on Si (2−) and Ge on Si (−) are left out, since each doesn't hold that charge here, and gives electrons to the conduction band or to distant atoms. Whether a defect holds a charge was tested only in PBEsol or r²SCAN, so a state that is left out might be held with the Fermi level between r²SCAN's band edge and HSE06's. Both limits lie beyond r²SCAN's own band edges, so such a state could pin the Fermi level sooner. A hole or an electron in a wide orbital that is made of a band's own states is taken to move with that band's edge from r²SCAN to HSE06. The formation energies above include that change, which is 0.60 eV for interstitial Si (4+), 0.30 eV for interstitial Si (3+, spin 1/2), 0.60 eV for interstitial Ge (4+), 0.30 eV for interstitial Ge (3+, spin 1/2), 0.60 eV for Zn on P (3+), 0.30 eV for Zn on P (2+, spin 1/2), 0.35 eV for interstitial P (3−), 0.35 eV for Zn on P (3−), 0.30 eV for Zn on Si (−, spin 1/2) and 0.30 eV for Zn on Ge (−, spin 1/2)."]}, "run_times": {"this_property": ["Our DFT code, r²SCAN single point (8 atoms, 75 k-points): 7 s on 4 vCPUs (AMD EPYC).", "Our DFT code, HSE06 single point with band energies, 2 runs (8 atoms, 5×5×5 k-mesh): 62 s (bands at 1 k-point) and 91 s (bands at 3 k-points) on 16 vCPUs (AMD EPYC).", "Our DFT code, r²SCAN single point with band energies (8 atoms, 128 k-points, bands at 4 k-points): 10 s on 4 vCPUs (AMD EPYC).", "Our DFT code, r²SCAN DFPT Γ-point phonons, permittivity and Born charges with their ground state (8 atoms, 5×5×5 k-mesh, further k-points of its own for the field's response): 27 s on 16 vCPUs (AMD EPYC).", "pydefect, finite-size charge corrections, 143 runs: 2 to 4 s each on 4 vCPUs, summing to 5.2 min.", "Its runs, timed or not, include those on the perfect crystal, and any on an element, but not those behind its hull of competing phases."]}}